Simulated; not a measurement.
{"material": "amorphous Al₆₄La₁₈Y₁₈ oxide", "family": "amorphous high-κ oxides", "design": {"base": "Al", "second": "Y", "second_percent": 18, "third": "La", "third_percent": 18, "fourth": null, "fourth_percent": 0, "nitrogen": 0}, "nominal_atomic_percent": {"Al": 25.6, "La": 7.2, "O": 60.0, "Y": 7.2}, "method": "One cell of this glass, which learned potentials quenched from the melt and DFT then relaxed. One cell's values scatter about the glass's. Springs kept the hot anions from pairing. So fast a quench leaves more disorder than a real glass has, and the composition may really crystallise or unmix. VASP then calculated the cells in r²SCAN+rVV10 at one k-point, without spin. A cell counts as relaxed if no force is over 0.15 eV/Å. A learned potential proposes how the ions follow a strain or a field, and directions in which it slides are pinned. That can leave one cell's modulus a fifth too high. The moduli are Voigt's averages, an upper bound. Neighbours are counted within 1.32 times the cation's usual distance to its three nearest anions, and their means are over the cations. The mean bond length averages each kind of bond's median. The formation energy is from the elements' crystals and molecules, whose runs had their own cutoff and k-meshes, with no correction. The electrons' responses are plain r²SCAN's. The spectrum is of independent electrons on a finer mesh, with the empty bands raised by HSE06's shift. Tauc's line is fitted where α is 30,000 to 200,000 per cm, and no gap is given where it ends well below the cells' lowest transitions. The index is at 633 nm, from ε∞ in a finite field, with that spectrum's dispersion.", "check_against_measurements": {"summary": "Against measurements on dense films and bulk glasses of oxides and oxynitrides, this method's mean error, and its root-mean-square error in a change, were: density 1% low and 5% (45 cases); Young's modulus 18% low and 21% (29 cases); index 1% high and 3% (34 cases); dielectric constant κ 3% low and 37% (76 cases); Tauc gap 13% low and 23% (31 cases, and 1 with no value). Over amorphous materials of all sorts, they were 1% high and 2% for 50 bond lengths, and 1% high and 13% for 53 coordination numbers. No formation energy or thermal conductivity was compared.", "properties": {"density": {"bar": "met", "least_change_taken_as_resolved": "12%"}, "Young's modulus": {"bar": "missed, with an error in a change of 21% (23% among films), against a bar of 11% and 64% for predicting no change", "least_change_taken_as_resolved": "26%"}, "refractive index": {"bar": "missed, with an error in a change of 4.1% among films, against a bar of 3.5% and 19% for predicting no change", "least_change_taken_as_resolved": "7%"}, "dielectric constant κ": {"bar": "missed, with an error in a change of 37% (45% among films), against a bar of 15% and 90% for predicting no change", "least_change_taken_as_resolved": "57%"}, "Tauc gap": {"bar": "missed, with an error in a change of 23%, against a bar of 9% and 39% for predicting no change", "least_change_taken_as_resolved": "26%"}, "mean bond length": {"bar": "missed, with an error in a change of 2.7% among films, against a bar of 2% and 22% for predicting no change", "least_change_taken_as_resolved": "4%"}, "mean coordination number": {"bar": "missed, with an error in a change of 13% (15% among films), against a bar of 10% and 69% for predicting no change", "least_change_taken_as_resolved": "17%"}}}, "atoms_in_the_cell": {"Al": 25, "La": 7, "O": 60, "Y": 8}, "density_g_per_cm3": 4.188, "youngs_modulus_gpa": 124.187, "mean_coordination": 5.175, "mean_bond_length_angstrom": 2.078, "formation_energy_ev_per_atom": -3.48, "static_dielectric_constant": 12.244, "refractive_index": 1.796, "tauc_gap_ev": 6.014, "bulk_modulus_gpa": 103.164, "shear_modulus_gpa": 47.787, "electronic_dielectric_constant": 3.164, "hse06_gap_between_levels_at_gamma_ev": 5.294, "failures": [], "structure_from_the_learned_potential": {"cubic_cell_side_angstrom": 10.966, "positions_angstrom": {"Al": [[3.759, 0.659, 5.445], [5.31, 2.672, 9.86], [5.817, 1.251, 2.876], [10.643, 4.712, 3.27], [1.545, 6.97, 4.343], [8.42, 8.583, 10.808], [4.228, 7.249, 2.817], [2.755, 3.066, 0.067], [10.166, 2.718, 8.467], [6.89, 6.029, 10.82], [4.911, 7.08, 8.675], [6.393, 1.172, 5.862], [0.036, 4.771, 10.805], [0.065, 8.015, 10.341], [5.846, 9.782, 7.198], [3.349, 0.649, 9.676], [6.668, 9.038, 3.946], [9.932, 8.799, 4.084], [5.773, 3.936, 4.731], [1.5, 1.334, 7.138], [2.43, 9.188, 0.916], [10.28, 6.683, 5.967], [2.792, 1.097, 1.944], [5.187, 4.291, 1.67], [9.15, 6.457, 8.894]], "La": [[9.318, 10.095, 7.21], [2.517, 3.552, 4.026], [3.354, 4.054, 7.675], [9.292, 2.27, 4.967], [2.258, 8.839, 7.602], [0.234, 0.222, 10.443], [7.955, 6.14, 3.004]], "O": [[7.793, 7.242, 0.729], [3.271, 9.93, 10.498], [9.94, 6.097, 4.324], [2.165, 0.235, 8.392], [3.454, 2.496, 9.371], [5.367, 6.811, 10.349], [8.852, 3.937, 3.245], [1.787, 10.493, 1.881], [6.973, 2.599, 10.552], [7.826, 5.458, 9.464], [1.092, 6.847, 6.079], [5.249, 1.07, 4.511], [5.804, 6.208, 7.499], [4.282, 4.585, 5.465], [10.343, 4.799, 1.457], [3.306, 7.278, 4.3], [9.698, 0.967, 8.804], [6.798, 4.855, 1.2], [6.321, 10.289, 2.769], [5.108, 0.369, 6.799], [0.282, 0.51, 6.143], [10.608, 6.32, 9.948], [7.399, 9.975, 0.167], [7.938, 0.411, 5.686], [2.743, 1.081, 3.782], [8.812, 8.147, 9.169], [4.696, 8.67, 7.946], [6.746, 5.402, 4.95], [6.231, 8.925, 5.65], [4.182, 5.699, 2.011], [3.237, 6.49, 8.752], [2.247, 1.308, 0.087], [9.327, 1.055, 0.578], [0.872, 2.757, 7.943], [5.374, 3.3, 3.109], [4.551, 0.863, 1.687], [10.039, 10.559, 3.701], [2.887, 2.041, 6.239], [2.599, 2.899, 1.849], [7.21, 10.263, 8.166], [0.425, 9.105, 9.005], [5.178, 0.76, 9.933], [2.821, 10.124, 5.721], [5.842, 7.543, 3.423], [4.474, 3.792, 0.152], [9.31, 6.0, 7.238], [10.022, 9.079, 0.434], [1.336, 5.522, 3.388], [10.084, 3.477, 10.067], [6.726, 2.891, 5.755], [1.795, 4.526, 10.654], [3.855, 8.399, 1.575], [8.32, 8.587, 3.402], [9.772, 8.381, 5.779], [0.255, 3.23, 4.134], [7.516, 1.63, 2.554], [5.558, 3.538, 8.335], [0.665, 8.397, 3.752], [1.569, 7.794, 0.292], [9.033, 3.128, 7.216]], "Y": [[8.527, 10.71, 2.128], [1.235, 10.555, 4.209], [5.188, 6.834, 5.564], [3.168, 6.245, 0.005], [8.553, 3.137, 1.097], [7.644, 0.743, 9.771], [5.253, 10.044, 0.651], [7.309, 4.509, 7.386]]}}, "structure_relaxed_by_dft": {"cubic_cell_side_angstrom": 10.957, "positions_angstrom": {"Al": [[3.756, 0.651, 5.435], [5.299, 2.674, 9.842], [5.811, 1.24, 2.873], [10.638, 4.704, 3.262], [1.554, 6.958, 4.332], [8.402, 8.58, 10.8], [4.235, 7.244, 2.813], [2.75, 3.072, 0.065], [10.165, 2.72, 8.457], [6.884, 6.023, 10.823], [4.915, 7.066, 8.67], [6.385, 1.164, 5.86], [0.03, 4.777, 10.793], [0.057, 8.013, 10.33], [5.83, 9.767, 7.199], [3.346, 0.649, 9.667], [6.663, 9.034, 3.949], [9.933, 8.794, 4.08], [5.76, 3.924, 4.734], [1.493, 1.331, 7.129], [2.426, 9.18, 0.914], [10.286, 6.67, 5.967], [2.796, 1.099, 1.94], [5.176, 4.282, 1.674], [9.131, 6.451, 8.888]], "La": [[9.307, 10.093, 7.204], [2.523, 3.547, 4.023], [3.317, 4.056, 7.671], [9.277, 2.274, 4.963], [2.249, 8.826, 7.597], [0.235, 0.228, 10.451], [7.946, 6.131, 3.014]], "O": [[7.795, 7.235, 0.736], [3.26, 9.932, 10.489], [9.946, 6.095, 4.32], [2.163, 0.24, 8.381], [3.442, 2.495, 9.363], [5.364, 6.807, 10.349], [8.854, 3.936, 3.252], [1.786, 10.492, 1.873], [6.966, 2.611, 10.527], [7.818, 5.447, 9.465], [1.111, 6.819, 6.072], [5.241, 1.068, 4.508], [5.837, 6.228, 7.495], [4.27, 4.57, 5.479], [10.329, 4.802, 1.454], [3.312, 7.266, 4.298], [9.706, 0.965, 8.796], [6.788, 4.849, 1.21], [6.315, 10.284, 2.771], [5.095, 0.364, 6.794], [0.274, 0.498, 6.144], [10.589, 6.319, 9.94], [7.39, 9.973, 0.169], [7.927, 0.398, 5.667], [2.748, 1.079, 3.775], [8.8, 8.145, 9.161], [4.677, 8.653, 7.936], [6.727, 5.391, 4.935], [6.224, 8.921, 5.653], [4.176, 5.693, 2.01], [3.248, 6.455, 8.738], [2.247, 1.314, 0.09], [9.319, 1.063, 0.576], [0.876, 2.771, 7.917], [5.352, 3.291, 3.114], [4.549, 0.861, 1.681], [10.036, 10.556, 3.695], [2.878, 2.03, 6.227], [2.607, 2.901, 1.848], [7.193, 10.262, 8.166], [0.42, 9.107, 8.992], [5.173, 0.766, 9.921], [2.823, 10.103, 5.707], [5.844, 7.54, 3.424], [4.47, 3.782, 0.152], [9.312, 5.991, 7.235], [10.008, 9.083, 0.43], [1.344, 5.508, 3.373], [10.081, 3.471, 10.058], [6.721, 2.881, 5.752], [1.787, 4.531, 10.648], [3.851, 8.389, 1.57], [8.318, 8.58, 3.414], [9.802, 8.377, 5.78], [0.258, 3.223, 4.135], [7.505, 1.635, 2.545], [5.536, 3.541, 8.315], [0.675, 8.388, 3.742], [1.565, 7.793, 0.278], [9.017, 3.115, 7.217]], "Y": [[8.519, 10.699, 2.126], [1.234, 10.547, 4.197], [5.186, 6.831, 5.564], [3.166, 6.242, 0.013], [8.546, 3.14, 1.097], [7.641, 0.755, 9.76], [5.248, 10.027, 0.647], [7.293, 4.506, 7.384]]}}, "run_times": ["melt and quench on the learned potential PET-MAD-S 1.6 (with VASP's single points, to correct its pressure), 6 runs (100 atoms): 4,751 to 6,690 s each on 4 vCPUs (AMD EPYC).", "r²SCAN+rVV10 relaxation in VASP, 6 runs (100 atoms): 245 to 651 s each on 16 vCPUs (AMD EPYC, Intel Xeon).", "r²SCAN response to a field in VASP, 4 runs (100 atoms): 2,147 to 2,490 s each on 16 vCPUs (AMD EPYC).", "r²SCAN+rVV10 force constants in VASP, 4 runs (100 atoms): 572 to 833 s each on 16 vCPUs (AMD EPYC, Intel Xeon).", "r²SCAN+rVV10 elastic constants in VASP, 6 runs (100 atoms): 856 to 2,325 s each on 16 vCPUs (AMD EPYC, Intel Xeon).", "HSE06 levels in VASP, 4 runs (100 atoms): 135 to 261 s each on 16 vCPUs (AMD EPYC, Intel Xeon).", "r²SCAN optical spectrum in VASP, 4 runs (100 atoms): 649 to 1,295 s each on 16 vCPUs (AMD EPYC, Intel Xeon)."]}